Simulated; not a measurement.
{"property": "formation energy and charge levels of a defect in a 2D semiconductor or insulator", "host": "monolayer PtS₂ (1T)", "formula": "PtS2", "defect": "a vacancy on a site of S beside a vacancy on a site of S in the same plane of atoms", "symbol": "v_S–v_S", "series": ["Atoms on a site of S, beside a vacancy on a site of S in the same plane of atoms, in monolayer PtS₂, with what is put in changing", "Monolayers with a vacancy on the site of an anion beside a vacancy on the site of an anion in the same plane of atoms, with the host changing"], "method": "Plane-wave PAW DFT in our DFT code, on a free-standing monolayer that repeats only in its plane, with no symmetry and no vibrations. r²SCAN+rVV10 made 77 rough relaxations in a cell of 36 sites at one k-point, from different sites, remade bonds, random moves and net spins, and from the lowest neutral shapes among 120 relaxations in the learned potential PET-MAD and in another. r²SCAN+rVV10 relaxed the lowest few at each charge in the main cell of 75 sites at Γ, and HSE06, which has no dispersion here, relaxed the lowest few of those, and each charge's shape at the next. r²SCAN+rVV10 also tried HSE06's lowest. rev-vdW-DF2 relaxed only r²SCAN+rVV10's lowest, or failing that HSE06's. Each of these three functionals has its own lattice, which is held. Forces were brought under 0.025 eV/Å. The charges from −2 to +2 were tried. The screened hybrid is a single point on HSE06's structure. It is r²SCAN with a share of exact exchange that follows the sheet's calculated screening, from 7% at short range to 100% at long range. Spin–orbit coupling is only in the values that name it, which are single points with any moment along the normal. Each listed charge's lowest state in the main cell was tested by our DFT code's search for lower electronic states. A charged cell is corrected to a lone defect by our own form of the dielectric-slab correction (after Komsa and others, Phys. Rev. X 4, 031044), with r²SCAN+rVV10's static polarisabilities and the far atoms' potentials.", "lab_check_and_known_error": "This kind missed its lab check for levels, sites and ionisation energies, and passed it for the type of doping. The levels were measured by tunnelling in Mo and W dichalcogenides on substrates, while these sheets are free, and are themselves uncertain by 0.1 to 0.35 eV. With spin–orbit shifts added, HSE06's one-electron levels missed 21 measured depths by 0.30 eV on average (14% of the gap, against a mark of 10%), mostly by being shallower, and ordered 87% of clearly different pairs rightly. Its charge transition levels missed 12 by 0.29 eV (15%), the screened hybrid's by 0.27 (14%), and both ordered only 55% rightly. HSE06 had the measured type of doping in 24 of 26 cases, and the site, shape or spin in 10 of 14, some of them measured on thicker crystals, and two hosts' ionisation energies missed by 3% on average. Before doubtful measurements were set aside those were 25 of 29, 10 of 15 and, for three hosts, 6%. No formation energy was checked against a measurement. In r²SCAN+rVV10, and mostly in Mo and W dichalcogenides, a cell about twice as large moved formation energies and levels by 0.02 eV on average (under 1% of the mean energy or gap), though a shallow carrier's can move by 0.2. In that functional VASP repeated 49 formation energies to 0.02 eV on average (0.7% of their mean size), and 99 levels to under 0.01 eV (0.3% of the gap). In 59 cases from across this kind, a search with three times the starts found an HSE06 state that was over 0.1 eV lower (4% of a typical gap) at 10 of 195 charges, by up to 0.85 eV, though at none in a Mo or W dichalcogenide.", "definitions": "A defect counts as named while its guests stay near their sites and no other atom leaves its own by most of a bond. Other defects of the same atoms, such as swaps, weren't searched in full. Charge transition levels are thermodynamic, between the lowest shapes and spins found at each charge, and include the weakly screened energy of charging a sheet in vacuum. Of the band gaps, only the screened hybrid's and G₀W₀'s have that energy too, so a level just beyond another method's edge (a negative depth) can be inside a free sheet's gap. The screened hybrid's depths can be a few tenths of an eV too large, as its gap is mostly wider than G₀W₀'s and lacks spin–orbit coupling. A substrate or a dielectric would narrow the gap, and make donors and acceptors shallower. A carrier spreads over the cell if its mean weight on the outer half of the atoms is over 60% of that on all. A charge that is only such a carrier isn't counted, and a method that doesn't hold a charge has no value for its levels. A defect that is positive at mid-gap acts as a donor, and one that is negative as an acceptor, while a neutral one may still be a deep trap. There two charges are given where a level lies within 0.1 eV, and a neutral defect's spread carrier counts as given up. The screening length is 2π times the in-plane polarisability. One-electron levels are Kohn–Sham eigenvalues above that method's valence band, aligned by the far atoms with no charge correction. They're among the ten bands on either side of the last filled one, less those that spread over the cell. Without spin or spin–orbit coupling each holds two electrons. HSE06's solid reservoirs have r²SCAN+rVV10's cells, which are scaled to its own minimum unless they hold layers, chains or molecules. In a limit that is rich in one of the host's elements, the monolayer sets the other's, and no further compound is considered. A method in which the monolayer is unstable against its elements has no such limits. Heights count from the bent sheet, and nearest atoms are in Å from the defect's middle, with z along the normal. Moments are Hirshfeld's. A small v is a vacancy.", "notes": ["HSE06 suits metals poorly, so its formation energies that rest on metallic Pt are less sure, though the levels don't rest on that. In HSE06, r²SCAN+rVV10 and rev-vdW-DF2 that metal has a cohesion of about 4.9, 6.1 and 5.9 eV an atom.", "v_S–v_S(+2) fits the model of its charge poorly, so its correction is less sure.", "v_S–v_S(-2) has opposed moments in HSE06, which favours them, so it may be a broken-symmetry stand-in for the true spin state. Its largest moment is 0.3 μB there, and 0.3 in r²SCAN+rVV10.", "In the screened hybrid the charge +2 is stable over less than 0.15 eV, which is within the method's error.", "In the screened hybrid the charge -2 isn't listed as stable, since it's the lowest only at Fermi levels where the perfect sheet itself traps carriers, or within 0.05 eV of those."], "host_values": {"lattice_constants_Å": {"HSE06": [3.525], "r²SCAN+rVV10": [3.524], "rev-vdW-DF2": [3.551]}, "bonds_in_HSE06_Å": {"Pt–S": [2.38]}, "band_gap_eV": {"HSE06": 2.69, "screened hybrid": 3.16, "r²SCAN+rVV10": 2.06, "rev-vdW-DF2": 1.76, "r²SCAN+rVV10 with spin–orbit coupling": 2.02, "G₀W₀ from r²SCAN, on HSE06's structure": 3.03}, "valence_band_from_the_vacuum_eV": {"HSE06": -7.02, "screened hybrid": -7.26, "r²SCAN+rVV10": -6.68, "rev-vdW-DF2": -6.56, "r²SCAN+rVV10 with spin–orbit coupling": -6.6}, "static_screening_length_in_r²SCAN+rVV10_Å": 37.1, "carriers_trapped_by_the_perfect_sheet": {"about": "In the same cells and methods, the sheet with no defect was searched for a pair of holes or of electrons that traps itself, from joined atoms and broken bonds, and in HSE06 for a single carrier, from a few distortions. A positive depth means that they are lower trapped than in the band, and a negative one that the state is metastable. No barrier to trapping was calculated, and none of this was checked against a measurement.", "states": [{"carriers": "an electron", "structure_in_HSE06": "No bond is made or broken. The largest moment is 0.37 μB, on Pt.", "transition": "(0/-1)", "below_the_conduction_band_eV": {"HSE06": -0.29, "screened hybrid": 0.0}}, {"carriers": "a hole", "structure_in_HSE06": "No bond is made or broken. The largest moment is 0.27 μB, on S.", "transition": "(+1/0)", "above_the_valence_band_eV": {"HSE06": -0.38}}]}, "formation_energy_eV_per_formula_unit": {"HSE06": -1.43, "r²SCAN+rVV10": -1.1, "rev-vdW-DF2": -0.99}}, "formation_energy_when_neutral_eV": {"from α-S": {"HSE06": 4.05, "r²SCAN+rVV10": 4.07, "rev-vdW-DF2": 3.7}, "Pt-rich": {"HSE06": 2.62, "r²SCAN+rVV10": 2.97, "rev-vdW-DF2": 2.71}, "S-rich": {"HSE06": 4.05, "r²SCAN+rVV10": 4.07, "rev-vdW-DF2": 3.7}}, "energy_to_part_it_into_its_two_neutral_defects_eV": {"HSE06": -0.02, "r²SCAN+rVV10": -0.03, "rev-vdW-DF2": -0.03}, "charge_with_the_Fermi_level_at_mid_gap": {"HSE06": "0", "screened hybrid": "0", "r²SCAN+rVV10": "0", "rev-vdW-DF2": "0"}, "charges_stable_within_the_gap": {"HSE06": [1, 0, -1], "screened hybrid": [2, 1, 0, -1]}, "charge_transition_levels": [{"transition": "(+2/+1)", "from_the_vacuum_eV": {"HSE06": -7.21, "screened hybrid": -7.26, "r²SCAN+rVV10": -7.24, "rev-vdW-DF2": -7.21, "r²SCAN+rVV10 with spin–orbit coupling": -7.22}, "above_the_valence_band_eV": {"HSE06": -0.19, "screened hybrid": 0.01, "r²SCAN+rVV10": -0.56, "rev-vdW-DF2": -0.65, "r²SCAN+rVV10 with spin–orbit coupling": -0.62}, "below_the_conduction_band_eV": {"HSE06": 2.88, "screened hybrid": 3.15, "r²SCAN+rVV10": 2.63, "rev-vdW-DF2": 2.41, "r²SCAN+rVV10 with spin–orbit coupling": 2.64}, "notes_on_the_results": {"caution": ["In HSE06 the perfect sheet's own level for trapped holes is deeper than this one or within 0.2 eV of it, so in this step the defect holds them little better, if at all."]}}, {"transition": "(+1/0)", "from_the_vacuum_eV": {"HSE06": -6.28, "screened hybrid": -6.34, "r²SCAN+rVV10": -6.34, "rev-vdW-DF2": -6.36, "r²SCAN+rVV10 with spin–orbit coupling": -6.33}, "above_the_valence_band_eV": {"HSE06": 0.74, "screened hybrid": 0.93, "r²SCAN+rVV10": 0.34, "rev-vdW-DF2": 0.21, "r²SCAN+rVV10 with spin–orbit coupling": 0.27}, "below_the_conduction_band_eV": {"HSE06": 1.95, "screened hybrid": 2.23, "r²SCAN+rVV10": 1.73, "rev-vdW-DF2": 1.55, "r²SCAN+rVV10 with spin–orbit coupling": 1.75}}, {"transition": "(0/-1)", "from_the_vacuum_eV": {"HSE06": -4.92, "screened hybrid": -4.89, "r²SCAN+rVV10": -4.82, "rev-vdW-DF2": -4.84, "r²SCAN+rVV10 with spin–orbit coupling": -4.82}, "above_the_valence_band_eV": {"HSE06": 2.09, "screened hybrid": 2.37, "r²SCAN+rVV10": 1.86, "rev-vdW-DF2": 1.73, "r²SCAN+rVV10 with spin–orbit coupling": 1.78}, "below_the_conduction_band_eV": {"HSE06": 0.6, "screened hybrid": 0.79, "r²SCAN+rVV10": 0.21, "rev-vdW-DF2": 0.03, "r²SCAN+rVV10 with spin–orbit coupling": 0.23}}, {"transition": "(-1/-2)", "from_the_vacuum_eV": {"HSE06": -4.1, "screened hybrid": -4.13, "r²SCAN+rVV10": -4.02, "rev-vdW-DF2": -4.01, "r²SCAN+rVV10 with spin–orbit coupling": -3.99}, "above_the_valence_band_eV": {"HSE06": 2.92, "screened hybrid": 3.13, "r²SCAN+rVV10": 2.66, "rev-vdW-DF2": 2.55, "r²SCAN+rVV10 with spin–orbit coupling": 2.61}, "below_the_conduction_band_eV": {"HSE06": -0.23, "screened hybrid": 0.03, "r²SCAN+rVV10": -0.6, "rev-vdW-DF2": -0.79, "r²SCAN+rVV10 with spin–orbit coupling": -0.59}, "notes_on_the_results": {"caution": ["In HSE06 and the screened hybrid the perfect sheet's own level for trapped electrons is deeper than this one or within 0.2 eV of it, so in this step the defect holds them little better, if at all."]}}], "agreement_of_the_methods": "HSE06, r²SCAN+rVV10 and rev-vdW-DF2 agree on the sign of the formation energy from the elements, and span 0.37 eV, or 9% of the largest. HSE06, screened hybrid, r²SCAN+rVV10 and rev-vdW-DF2 agree on its charge at mid-gap. From the vacuum, the 4 functionals' (+2/+1) levels span 0.05 eV, or 2% of HSE06's gap. From the vacuum, the 4 functionals' (+1/0) levels span 0.08 eV, or 3% of HSE06's gap. From the vacuum, the 4 functionals' (0/-1) levels span 0.10 eV, or 4% of HSE06's gap. From the vacuum, the 4 functionals' (-1/-2) levels span 0.12 eV, or 4% of HSE06's gap.", "states": [{"charge": 2, "method": "HSE06", "net_spin_μB": 0, "structure": "A site of S is empty, and around it Pt–Pt is 3.48 (×2) and 3.54 Å, against 3.53 Å in the perfect sheet. A site of S is empty, and around it Pt–Pt is 3.48 (×2) and 3.54 Å, against 3.53 Å in the perfect sheet. The two sites are 3.53 Å apart, in one plane of atoms.", "one_electron_levels_in_the_gap_eV": {"HSE06": ["0.38: filled, 64% on S, 36% on Pt", "1.10: empty, 60% on S, 40% on Pt", "1.89: empty, 50% on Pt, 50% on S", "2.01: empty, 51% on S, 49% on Pt", "2.22: empty, 54% on S, 46% on Pt", "2.59: empty, 55% on S, 45% on Pt"], "r²SCAN+rVV10 with spin–orbit coupling": ["0.17 (×2): filled", "0.53 (×2): empty", "1.20 (×2): empty", "1.38 (×2): empty", "1.52 (×2): empty", "1.82 (×2): empty"]}, "charge_correction_eV": 3.08, "nearest_atoms": ["Pt 2.61 -0.53 -0.11", "Pt 0.84 2.53 -0.11", "Pt 0.90 -3.56 -0.06", "Pt -2.64 2.56 -0.06", "Pt -0.86 -0.50 -0.25", "S -0.81 -2.57 -1.24", "S -2.63 0.58 -1.24", "S 2.65 -2.57 -1.29", "S -0.90 3.58 -1.29", "S 0.90 0.52 -1.35", "S -2.52 -1.45 1.09", "S 2.53 1.46 1.16", "S 4.33 -1.53 1.19", "S 0.84 4.51 1.19", "S -0.85 -4.54 1.21", "S -4.36 1.54 1.21", "S -2.62 4.56 1.22", "S 2.64 -4.55 1.22"], "next_states_found": [{"higher_by_eV": {"HSE06": 0.29}, "net_spin_μB": 2, "structure": "A site of S is empty, and around it Pt–Pt is 3.44, 3.47 and 3.50 Å, against 3.53 Å in the perfect sheet. A site of S is empty, and around it Pt–Pt is 3.44, 3.47 and 3.50 Å, against 3.53 Å in the perfect sheet. The two sites are 3.53 Å apart, in one plane of atoms."}]}, {"charge": 1, "method": "HSE06", "net_spin_μB": 1, "structure": "A site of S is empty, and around it Pt–Pt is 3.42 (×2) and 3.52 Å, against 3.53 Å in the perfect sheet. A site of S is empty, and around it Pt–Pt is 3.42 (×2) and 3.51 Å, against 3.53 Å in the perfect sheet. The two sites are 3.53 Å apart, in one plane of atoms.", "largest_moments_μB": ["S 0.11", "S 0.10", "S 0.10", "Pt 0.10", "Pt 0.10", "S 0.10", "Pt 0.09"], "one_electron_levels_in_the_gap_eV": {"HSE06": ["0.37: up, filled, 64% on S, 36% on Pt", "0.76: up, filled, 61% on S, 39% on Pt", "1.93 (×2): up, empty, 50% on S, 50% on Pt", "2.14: up, empty, 52% on S, 48% on Pt", "2.59: up, empty, 54% on S, 46% on Pt", "0.49: down, filled, 62% on S, 38% on Pt", "1.29: down, empty, 59% on S, 41% on Pt", "2.10: down, empty, 51% on S, 49% on Pt", "2.22: down, empty, 51% on S, 49% on Pt", "2.41: down, empty, 54% on S, 46% on Pt", "2.64: down, empty, 56% on S, 44% on Pt"], "r²SCAN+rVV10 with spin–orbit coupling": ["0.20: filled", "0.27: filled", "0.49: filled", "0.67: empty", "1.26: empty", "1.37: empty", "1.41: empty", "1.53: empty", "1.59: empty", "1.66: empty", "1.86: empty", "1.91: empty"]}, "charge_correction_eV": 0.78, "nearest_atoms": ["Pt 2.58 -0.55 -0.13", "Pt 0.81 2.51 -0.13", "Pt 0.91 -3.53 -0.08", "Pt -2.61 2.55 -0.08", "Pt -0.84 -0.48 -0.25", "S -0.82 -2.55 -1.26", "S -2.62 0.57 -1.26", "S -0.90 3.58 -1.32", "S 2.65 -2.57 -1.32", "S 0.89 0.51 -1.39", "S 2.50 1.45 1.15", "S -2.52 -1.45 1.11", "S 4.32 -1.54 1.17", "S 0.83 4.51 1.17", "S -0.84 -4.52 1.21", "S -4.34 1.54 1.21", "S -2.61 4.56 1.19", "S 2.64 -4.54 1.19"]}, {"charge": 0, "method": "HSE06", "net_spin_μB": 0, "structure": "A site of S is empty, and around it Pt–Pt is 3.37 (×2) and 3.49 Å, against 3.53 Å in the perfect sheet. A site of S is empty, and around it Pt–Pt is 3.37 (×2) and 3.48 Å, against 3.53 Å in the perfect sheet. The two sites are 3.53 Å apart, in one plane of atoms.", "one_electron_levels_in_the_gap_eV": {"HSE06": ["0.51: filled, 62% on S, 38% on Pt", "0.95: filled, 60% on S, 40% on Pt", "2.14: empty, 51% on S, 49% on Pt", "2.18: empty, 50% on Pt, 50% on S", "2.30: empty, 54% on S, 46% on Pt", "2.64: empty, 55% on S, 45% on Pt"], "r²SCAN+rVV10 with spin–orbit coupling": ["0.08 (×2): filled", "0.33 (×2): filled", "0.64 (×2): filled", "1.44 (×2): empty", "1.60 (×2): empty", "1.71 (×2): empty", "1.95 (×2): empty"]}, "nearest_atoms": ["Pt 2.55 -0.57 -0.15", "Pt 0.78 2.49 -0.16", "Pt 0.91 -3.50 -0.10", "Pt -2.57 2.53 -0.10", "Pt -0.82 -0.47 -0.25", "S -0.83 -2.53 -1.29", "S -2.61 0.54 -1.29", "S 2.64 -2.57 -1.34", "S -0.90 3.57 -1.34", "S 0.88 0.51 -1.42", "S 2.49 1.44 1.14", "S -2.51 -1.45 1.12", "S 4.30 -1.54 1.14", "S 0.82 4.50 1.14", "S -0.83 -4.50 1.20", "S -4.31 1.53 1.20", "S -2.60 4.54 1.17", "S 2.64 -4.52 1.17"]}, {"charge": -1, "method": "HSE06", "net_spin_μB": 1, "structure": "A site of S is empty, and around it Pt–Pt is 3.46, 3.50 and 3.54 Å, against 3.53 Å in the perfect sheet. A site of S is empty, and around it Pt–Pt is 3.46, 3.49 and 3.54 Å, against 3.53 Å in the perfect sheet. The two sites are 3.53 Å apart, in one plane of atoms.", "largest_moments_μB": ["Pt 0.34", "Pt 0.34", "Pt 0.30", "S 0.30", "S 0.30", "Pt -0.23", "Pt -0.23"], "one_electron_levels_in_the_gap_eV": {"HSE06": ["0.01 (×2): up, filled, 70% on S, 30% on Pt", "0.18: up, filled, 61% on S, 39% on Pt", "0.44: up, filled, 63% on S, 37% on Pt", "0.83: up, filled, 63% on S, 37% on Pt", "1.30: up, filled, 51% on S, 49% on Pt", "2.24: up, empty, 52% on S, 48% on Pt", "2.58: up, empty, 53% on S, 47% on Pt", "2.67: up, empty, 54% on S, 46% on Pt", "0.04 (×2): down, filled, 73% on S, 28% on Pt", "0.20: down, filled, 59% on S, 41% on Pt", "0.64: down, filled, 61% on S, 39% on Pt", "0.94: down, filled, 58% on S, 42% on Pt", "2.27: down, empty, 51% on S, 49% on Pt", "2.32: down, empty, 52% on S, 48% on Pt", "2.63: down, empty, 50% on Pt, 50% on S"], "r²SCAN+rVV10 with spin–orbit coupling": ["0.20 (×2): filled", "0.41: filled", "0.46: filled", "0.65: filled", "0.86: filled", "1.24: filled", "1.53: empty", "1.57: empty", "1.75 (×2): empty", "1.87: empty", "1.99: empty"]}, "charge_correction_eV": 0.78, "nearest_atoms": ["Pt 0.82 2.51 -0.13", "Pt 2.58 -0.55 -0.13", "Pt 0.90 -3.56 -0.04", "Pt -2.64 2.56 -0.05", "Pt -0.91 -0.53 -0.24", "S -0.81 -2.60 -1.24", "S -2.66 0.60 -1.24", "S 2.62 -2.58 -1.27", "S -0.92 3.55 -1.27", "S 0.84 0.48 -1.34", "S 2.56 1.48 1.10", "S -2.57 -1.48 1.13", "S 4.34 -1.51 1.13", "S 0.87 4.51 1.13", "S -0.86 -4.55 1.22", "S -4.37 1.53 1.22", "S -2.61 4.57 1.22", "S 2.66 -4.55 1.22"], "next_states_found": [{"higher_by_eV": {"HSE06": 0.22}, "net_spin_μB": 3, "structure": "A site of S is empty, and around it Pt–Pt is 3.48, 3.51 and 3.55 Å, against 3.53 Å in the perfect sheet. A site of S is empty, and around it Pt–Pt is 3.48, 3.51 and 3.54 Å, against 3.53 Å in the perfect sheet. The two sites are 3.53 Å apart, in one plane of atoms."}]}, {"charge": -2, "method": "HSE06", "net_spin_μB": 0, "structure": "A site of S is empty, and around it Pt–Pt is 3.41, 3.45 and 3.51 Å, against 3.53 Å in the perfect sheet. A site of S is empty, and around it Pt–Pt is 3.41, 3.45 and 3.51 Å, against 3.53 Å in the perfect sheet. The two sites are 3.53 Å apart, in one plane of atoms.", "largest_moments_μB": ["Pt -0.33", "Pt 0.33", "Pt -0.33", "Pt 0.33", "S -0.28", "S 0.28", "S 0.27"], "one_electron_levels_in_the_gap_eV": {"HSE06": ["0.08 (×2): up, filled, 72% on S, 28% on Pt", "0.14: up, filled, 63% on S, 36% on Pt", "0.18: up, filled, 58% on S, 42% on Pt", "0.54: up, filled, 64% on S, 36% on Pt", "1.14: up, filled, 57% on S, 43% on Pt", "1.25: up, filled, 55% on S, 45% on Pt", "2.41: up, empty, 51% on S, 49% on Pt", "2.56: up, empty, 51% on S, 49% on Pt", "0.08 (×2): down, filled, 72% on S, 28% on Pt", "0.14: down, filled, 63% on S, 37% on Pt", "0.18: down, filled, 58% on S, 42% on Pt", "0.54: down, filled, 64% on S, 36% on Pt", "1.14: down, filled, 57% on S, 43% on Pt", "1.25: down, filled, 55% on S, 45% on Pt", "2.41: down, empty, 51% on S, 49% on Pt", "2.56: down, empty, 51% on S, 49% on Pt"], "r²SCAN+rVV10 with spin–orbit coupling": ["0.11 (×2): filled", "0.17 (×2): filled", "0.28 (×2): filled", "0.49: filled", "0.59: filled", "0.78: filled", "0.95: filled", "1.27 (×2): filled", "1.75 (×2): empty", "1.88: empty", "1.92: empty"]}, "charge_correction_eV": 3.14, "nearest_atoms": ["Pt 0.89 -3.54 -0.04", "Pt -2.62 2.54 -0.04", "Pt 2.57 -0.53 -0.13", "Pt 0.83 2.49 -0.13", "Pt -0.84 -0.49 -0.20", "S -0.82 -2.57 -1.22", "S -2.63 0.57 -1.22", "S 2.60 -2.56 -1.27", "S -0.91 3.53 -1.27", "S 0.86 0.50 -1.35", "S -2.54 -1.47 1.16", "S 0.86 4.51 1.13", "S 4.34 -1.51 1.13", "S 2.58 1.49 1.10", "S -0.85 -4.56 1.21", "S -4.37 1.54 1.21", "S -2.62 4.56 1.19", "S 2.64 -4.55 1.19"], "next_states_found": [{"higher_by_eV": {"HSE06": 0.06}, "net_spin_μB": 2, "structure": "A site of S is empty, and around it Pt–Pt is 3.40, 3.44 and 3.49 Å, against 3.53 Å in the perfect sheet. A site of S is empty, and around it Pt–Pt is 3.40, 3.44 and 3.49 Å, against 3.53 Å in the perfect sheet. The two sites are 3.53 Å apart, in one plane of atoms."}, {"higher_by_eV": {"HSE06": 0.31}, "net_spin_μB": 0, "structure": "A site of S is empty, and around it Pt–Pt is 3.35, 3.40 and 3.53 Å, against 3.53 Å in the perfect sheet. A site of S is empty, and around it Pt–Pt is 3.32, 3.36 and 3.41 Å, against 3.53 Å in the perfect sheet. The two sites are 3.53 Å apart, in one plane of atoms. Of the host's atoms, these have drawn apart: Pt–S from 2.38 to 3.07 Å."}]}], "run_times": ["r²SCAN+rVV10 single point in our DFT code (36 atoms): 13 s on 4 vCPUs (AMD EPYC).", "r²SCAN+rVV10 rough relaxations of the search, up to eight in turn, in our DFT code, 19 runs (34 atoms): 23 to 651 s each on 4 vCPUs (AMD EPYC, Intel Xeon).", "relaxations with a learned potential, and not DFT (34 atoms): 8 s on one shared H100.", "relaxations with the learned potential PET-MAD, and not DFT (34 atoms): 92 s on 16 vCPUs (AMD EPYC).", "r²SCAN+rVV10 single point in our DFT code, 7 runs (73 to 75 atoms): 23 to 70 s each on 16 vCPUs (AMD EPYC, Intel Xeon).", "r²SCAN+rVV10 relaxation in our DFT code, 11 runs (73 atoms): 37 to 142 s each on 16 vCPUs (AMD EPYC, Intel Xeon).", "HSE06 single point in our DFT code (75 atoms): 12 s on one H200.", "HSE06 relaxation in our DFT code, 11 runs (73 atoms): 10 to 31 s each on one H200.", "HSE06 search for a lower electronic state in our DFT code, 5 runs (73 atoms): 19 to 31 s each on one H200.", "r²SCAN+rVV10 search for a lower electronic state in our DFT code, 5 runs (73 atoms): 111 to 276 s each on 16 vCPUs (AMD EPYC, Intel Xeon).", "screened hybrid single point in our DFT code (75 atoms): 20 s on one H200.", "screened hybrid single point with a search for a lower electronic state in our DFT code, 5 runs (73 atoms): 31 to 77 s each on one H200.", "rev-vdW-DF2 single point in our DFT code (75 atoms): 12 s on 16 vCPUs (AMD EPYC).", "rev-vdW-DF2 relaxation with a search for a lower electronic state in our DFT code, 5 runs (73 atoms): 25 to 131 s each on 16 vCPUs (AMD EPYC, Intel Xeon).", "r²SCAN+rVV10 spin–orbit single point in our DFT code (75 atoms): 12 s on one H200.", "r²SCAN+rVV10 spin–orbit single point with a search for a lower electronic state in our DFT code, 5 runs (73 atoms): 17 to 23 s each on one H200."]}